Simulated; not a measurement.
{"material": "amorphous W₇₀Ti₃₀", "family": "amorphous metals", "design": {"base": "W", "second": "Ti", "second_percent": 30, "third": null, "third_percent": 0, "fourth": null, "fourth_percent": 0}, "nominal_atomic_percent": {"Ti": 30.0, "W": 70.0}, "method": "The learned potential PET-MAD-S 1.6 cooled 6 melts of about 100 atoms (starting temperature 2700 to 2900 K) at 22 to 210 K/ps, with its pressure corrected to DFT's, to 45% of their starting temperature, and then to 300 K in a few ps. r²SCAN then relaxed each glass's atoms and volume at 0 K. So fast a quench leaves more disorder than a real glass has, and the composition may really crystallise or unmix. VASP then calculated the cells in r²SCAN at one k-point, without spin. A cell counts as relaxed if no force is over 0.15 eV/Å. For the moduli, our DFT code relaxed the atoms of each cell further, to a tolerance of 0.01 eV/Å, in r²SCAN at one k-point, at VASP's volume and with spin treated as in VASP. In the cells that gave moduli, no atom moved by more than 0.04 Å. Our DFT code then relaxed the atoms again under each of six strains, at ±1%. A cell gives no moduli if an atom then moves by over 0.15 Å. The cells that stay elastic may be stiffer than the others. A standard error from two or three cells can be far too small. One k-point is coarse for a metal, so a finer mesh could move the moduli either way. The moduli are Voigt's averages, an upper bound. Neighbours are counted within the mean of their solid-angle shells, and their means are over the atoms. The mean bond length averages each kind of bond's median. The formation energy is from the elements' crystals and molecules, whose runs had their own cutoff and k-meshes, with no correction.", "check_against_measurements": {"summary": "Against measurements on amorphous metals, this method's mean error, and its root-mean-square error in a change, were: density 3% high and 9% (31 cases); Young's modulus 9% low and 17% (58 cases, and 2 with no value). Over amorphous materials of all sorts, they were 1% high and 2% for 50 bond lengths, and 1% high and 13% for 53 coordination numbers. No formation energy or thermal conductivity was compared. Magnetisations were compared almost only for alloys rich in Fe, Co and Ni. The spins start parallel, so a dilute alloy can keep a moment here and really be no ferromagnet, as Co₄₅Y₅₅ did, with 0.12 T. Moduli for which DFT relaxed the atoms under strain, as here, weren't compared with measurements. In those that were, a learned potential proposed how the atoms shift, which relaxes them less fully, and so gives stiffer values. So this record's method is probably further below measured moduli, on average, than that comparison shows.", "properties": {"density": {"bar": "missed, with an error in a change of 9%, against a bar of 5.5% and 80% for predicting no change", "least_change_taken_as_resolved": "10%"}, "Young's modulus": {"bar": "unchecked", "least_change_taken_as_resolved": "22%"}}}, "density_g_per_cm3": {"mean": 14.355, "standard_error": 0.033, "cells": 4}, "youngs_modulus_gpa": {"mean": 151.209, "standard_error": 8.417, "cells": 3}, "mean_coordination": {"mean": 12.865, "standard_error": 0.054, "cells": 4}, "mean_bond_length_angstrom": {"mean": 2.888, "standard_error": 0.005, "cells": 4}, "formation_energy_ev_per_atom": {"mean": 0.269, "standard_error": 0.017, "cells": 4}, "reuss_lower_bound_on_youngs_modulus_gpa": 146.915, "neighbours": {"Ti": {"Ti": {"number": 3.583, "median_distance_angstrom": 2.935}, "W": {"number": 9.475, "median_distance_angstrom": 2.916}}, "W": {"Ti": {"number": 4.061, "median_distance_angstrom": 2.916}, "W": {"number": 8.721, "median_distance_angstrom": 2.854}}}, "notes_on_the_results": {"remarks": ["3 of the 6 melts showed Bragg peaks at first, and ended amorphous only when cooled again, faster.", "2 of the 6 melts ended with crystallites or stacked layers, and are left out.", "Cell 4 gave no elastic constants. An atom moved by over 0.15 Å under a strain of 1%, which doesn't count as elastic."]}, "run_times": ["tight r²SCAN relaxation in our DFT code, 4 runs (100 atoms): 28 to 48 s each on 16 vCPUs (AMD EPYC, Intel Xeon).", "r²SCAN relaxations in our DFT code at a strain of each sign, 20 runs (100 atoms): 53 to 136 s each on 16 vCPUs (AMD EPYC, Intel Xeon)."]}